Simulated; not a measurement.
{"formula": "Sr2PdSi", "space_group": "R3m", "property": "band gap", "method": {"name": "HSE06, without phonons or spin–orbit coupling", "program": "dft", "known_error": "In our tests HSE06 closed several narrow gaps, of up to 0.3 eV, and an optical one of 0.75 eV. A zero can also be false where the real crystal has a lower symmetry."}, "values": {"band_gap_eV": 0.0}, "structure": {"cell": {"a": 4.297, "c": 24.551}, "sites": [["Sr", "3a", 0, 0, 0], ["Sr", "3a", 0, 0, 0.1667], ["Pd", "3a", 0, 0, 0.4166], ["Si", "3a", 0, 0, 0.7501]], "relaxed_in": "r²SCAN+rVV10", "starting_structure": "a calculated one from the Alexandria database"}, "ground_state": {"method": "r²SCAN+rVV10", "program": "dft", "energy_above_hull_meV_per_atom": 48, "band_gap_eV": 0.0, "magnetic_order": "none"}, "run_times": {"this_property": ["HSE06 single point with band energies (4 atoms, 196 k-points, bands at 8 k-points): 28 s on 16 vCPUs (AMD EPYC)."]}}